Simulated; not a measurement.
{"formula": "Ta2Nb3Ru3", "space_group": "R3m", "property": "Bader charges", "method": {"name": "r²SCAN, with Bader's analysis of the density", "program": "our DFT code", "known_error": "In our tests on over 100 crystals, our DFT code's and VASP's mean charges of an element differed by 0.01 e in the median, and by about 0.3 e at most, in perchlorates, where our DFT code's match a calculation with all the electrons."}, "notes": ["Sites are numbered by element in the order of the structure's list, and are given only where an element's atoms differ by 0.05 e or more.", "A Bader charge is not an oxidation state: in a salt it's usually smaller, and in an alloy it also counts how the atoms share the space.", "Our own script averages the atoms' charges, and gives any maximum of the density on a bond between two like atoms of a non-metal or metalloid to those atoms.", "Electrons between the atoms, as in an electride, count as an atom's unless the density has a maximum there.", "The values leave out spin–orbit coupling."], "values": {"mean_charges_e": {"Ta": 0.9, "Nb": 0.67, "Ru": -1.28}, "charges_of_unlike_sites_e": {"Ta1": 1.06, "Ta2": 0.75, "Nb1": 0.05, "Nb2": 1.1, "Nb3": 0.87, "Ru1": -1.32, "Ru2": -1.17, "Ru3": -1.33}, "mean_basin_volumes_Å3": {"Ta": 14.7, "Nb": 14.4, "Ru": 18.9}}, "structure": {"cell": {"a": 4.497, "c": 22.122}, "sites": [["Ta", "3a", 0, 0, 0], ["Ta", "3a", 0, 0, 0.4998], ["Nb", "3a", 0, 0, 0.1248], ["Nb", "3a", 0, 0, 0.2488], ["Nb", "3a", 0, 0, 0.7507], ["Ru", "3a", 0, 0, 0.3715], ["Ru", "3a", 0, 0, 0.625], ["Ru", "3a", 0, 0, 0.878]], "relaxed_in": "r²SCAN", "starting_structure": "a calculated one from the Alexandria database"}, "ground_state": {"method": "r²SCAN", "program": "our DFT code", "energy_above_hull_meV_per_atom": 7, "magnetic_order": "none"}, "run_times": {"this_property": ["Our DFT code, r²SCAN single point with Bader charges (8 atoms, 864 k-points): 43 s on 4 vCPUs (AMD EPYC)."]}}